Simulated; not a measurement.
{"formula": "K2NaSnF8", "space_group": "P2/m", "property": "magnetic ground state among collinear orders", "method": {"name": "r²SCAN", "program": "dft", "known_error": "On insulators without a U in our tests, it told rightly whether a magnet has a net moment or is an antiferromagnet in 124 of 135, missed measured ordered moments by 0.4 μB on average, and gave an order to 9 of 22 that really have none. Its competing phases and elements may have used any of our builds. Put on one zero, their energies agreed within 0.13 meV per atom in nine of ten, but about one magnetic run in fifty ended in another state."}, "notes": ["The moments are spins alone, and a site's is that within a sphere whose radius is about 0.4 of its atom's shortest bond.", "A label such as F1 counts that element's sites, in the structure's order.", "The values with spin–orbit coupling rest on a further run, with no atom moved and the spins started along c. All the others leave it out.", "Where the moments lie on non-metals, the gap in r²SCAN can be far narrower than a hybrid functional's."], "caution": "Some of these results are doubtful; see the notes after them.", "structure": {"cell": {"a": 5.516, "b": 7.039, "c": 5.253, "beta": 90.66}, "sites": [["K", "2i", 0, 0.2536, 0], ["Na", "1g", 0.5, 0, 0.5], ["Sn", "1h", 0.5, 0.5, 0.5], ["F", "2m", 0.1085, 0, 0.3539], ["F", "2n", 0.1935, 0.5, 0.3051], ["F", "4o", 0.3847, 0.2909, 0.7212]], "relaxed_in": "r²SCAN", "starting_structure": "a calculated one from the Alexandria database"}, "values": {"magnetic_order": "ferromagnetic", "kind_of_order_is_decided_in_this_method": false, "net_moment_μB_per_formula_unit": 1.0, "magnetisation_T": 0.057, "site_moments_μB": {"F1": 0.48}, "with_spin_orbit": {"sizes_of_spin_moments_μB": {"F": {"from": 0.0, "to": 0.48}}, "net_spin_moment_μB_per_formula_unit": 1.0}, "without_it_on_the_same_k_points": {"sizes_of_spin_moments_μB": {"F": {"from": 0.0, "to": 0.48}}, "net_spin_moment_μB_per_formula_unit": 1.0}}, "ground_state": {"method": "r²SCAN", "program": "dft", "energy_above_hull_meV_per_atom": 63}, "notes_on_the_results": {"notes": ["The lowest orders that were compared lie within 1 meV per magnetic atom of each other, so in this method the crystal would order only below about 10 K, if at all, unless other pairs of spins couple more strongly.", "The magnetic order is undecided, since the lowest states are too close to rank with confidence. One of them has opposed spins and no net moment, and the values are for another.", "This is the lowest state found from 17 collinear starts. With the full k-points, and relaxed only where that promised a gain, the best other state, in which the share of F1–F1 pairs that are opposed is none at 3.89 Å, all at 4.57 Å and none at 7.04 Å, lies within 0.1 meV per magnetic atom of it. The atoms that count as magnetic here are 1/4 of the F."]}}